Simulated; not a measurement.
{"formula": "SrLa2Pd", "space_group": "Cmcm", "property": "orbital make-up of the electronic states", "method": {"name": "r²SCAN, with Löwdin's projections of the states", "program": "our DFT code", "known_error": "In our tests on 61 crystals, our DFT code and VASP agreed within 0.05 eV on a centre and 1 point on a share nine times in ten, but another choice of orbitals often changes a share by 10 to 60% of itself, and typically moves a centre by 0.1 eV, or by 0.3 for an early metal's d and 0.7 for a metal's p."}, "notes": ["Our DFT code projects the states on free atoms' orbitals, made orthogonal by Löwdin's method, and our own script averages over energy, so counts and shares are approximate.", "A shell's centre is the mean energy of the middle 80% of its filled states, over all its element's atoms, and its marks are the means around their 10% and 90% points. Its count includes its share of the bonds, so a formally empty shell has one too.", "Energies are from the Fermi level, and states are counted down to −12 eV, or −17 for La 5d. A shell may have gaps between its marks, so its centre is a mean and needn't be a level. Weight in a distant band can pull a mark far out, and the centre too.", "Densities of states are of both spins, and are converged to about 5%, except beside narrow peaks and in dips. Those at the Fermi level are averaged over about 0.1 eV, so beside a steep edge they take in its tail.", "The rest of the states lies in shells that aren't named, such as most elements' outer s, or in no orbital, as between the atoms. Most metals' empty p shells aren't projected on, so their neighbours' counts and shares take in part of that weight.", "The empty d shell of Sr is projected on for the shares, and not for the counts.", "The d shells of Sr and La are wide enough to take in part of the neighbours' states, so their weight in the filled states and at the Fermi level can be too high.", "The f shell of La is empty in the free atom, so its count is mixed in from other states, and its weight in the filled states and at the Fermi level depends much on the projection.", "The remaining notes are on the crystal's structure and ground state.", "r²SCAN can give a metal moments that are too large, or that the real one lacks, and can choose the wrong order."], "values": {"filled_shells": {"La 5d": {"electrons_per_atom": 2.3, "centre_eV": -1.2, "lower_mark_eV": -3.4, "upper_mark_eV": -0.2}, "La 4f": {"electrons_per_atom": 0.1, "centre_eV": -1.63, "lower_mark_eV": -3.5, "upper_mark_eV": -0.1}, "Pd 4d": {"electrons_per_atom": 9.3, "centre_eV": -3.33, "lower_mark_eV": -3.6, "upper_mark_eV": -3.0}}, "states_at_the_fermi_level_per_eV_per_atom": 0.89, "mean_states_per_eV_per_atom_in_ranges_from_the_fermi_level": {"−1.5 to 0 eV": 0.88, "−0.3 to 0 eV": 0.91, "0 to 0.3 eV": 0.91, "0 to 1.5 eV": 1.49}, "shares_at_the_fermi_level_percent": {"La 5d": 64, "Sr 4d": 14, "La 4f": 5, "Pd 4d": 2, "the rest": 14}, "states_at_the_fermi_level_per_eV_per_atom_of_its_element": {"Sr 4d": 0.51, "La 5d": 1.14, "La 4f": 0.088, "Pd 4d": 0.088}}, "structure": {"cell": {"a": 4.104, "b": 13.144, "c": 10.413}, "sites": [["Sr", "4c", 0, 0.0771, 0.25], ["La", "8f", 0, 0.3522, 0.068], ["Pd", "4c", 0, 0.7758, 0.25]], "relaxed_in": "r²SCAN", "starting_structure": "a calculated one from the Alexandria database"}, "ground_state": {"method": "r²SCAN", "program": "our DFT code", "energy_above_hull_meV_per_atom": 89, "magnetic_order": "ferromagnetic", "kind_of_order_is_decided_in_this_method": false}, "notes_on_the_results": {"notes": ["Within 1.5 eV of the Fermi level the density of states, per eV and atom and averaged over about 0.1 eV, is highest (2.37) at the upper end of that range. Within 1.5 eV of the Fermi level it is lowest (0.57) at the lower end of that range."]}, "run_times": {"this_property": ["Our DFT code, r²SCAN single point with density of states, 2 runs (8 atoms, 324 k-points, 2,023-point k-mesh for the density of states, spin-polarised): 3.3 to 4.4 min each on 16 vCPUs (Intel Xeon).", "Of these, the runs added for the analysis of the shells (methods run: r²SCAN) used 53 vCPU-minutes.", "Of these, the runs added for the analysis of the Fermi level (methods run: r²SCAN) used 70 vCPU-minutes.", "A calculation may also rest on runs that weren't added for it."]}}